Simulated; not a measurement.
{"formula": "Li2B2O4(OH)4", "space_group": "P2_1/c", "property": "spin–orbit splittings at the band edges", "method": {"name": "r²SCAN with spin–orbit coupling", "program": "dft", "known_error": "In our tests on 11 semiconductors with no atom heavier than tellurium, r²SCAN's split-off energies were typically 5% under the measured ones (in Carrier and Wei, arXiv:cond-mat/0403409), while its gaps are usually too narrow, and its spin splittings have had only one test against measurement (Sakano et al., arXiv:1205.3005)."}, "notes": ["The bands, and so the gap, were made self-consistent with spin–orbit coupling, with no atom moved.", "The crystal has an inversion, which with time reversal keeps every level twofold, so no band's spins are split.", "Coordinates of k are in the reciprocal axes of the conventional cell.", "The remaining notes are on the crystal's structure and ground state.", "The gap in r²SCAN+rVV10 is typically 20 to 30% too narrow, by our tests."], "values": {"r²SCAN_gap_without_the_coupling_eV": 4.46, "r²SCAN_gap_with_the_coupling_eV": 4.46, "valence_top_at": "Γ", "conduction_bottom_at": "zone-boundary point k = (0.5, 0, 0)", "valence_spin_splitting_meV": 0, "valence_spin_splitting_coefficient_α_eV_Å": 0, "conduction_spin_splitting_meV": 0, "conduction_spin_splitting_coefficient_α_eV_Å": 0}, "structure": {"cell": {"a": 6.954, "b": 7.775, "c": 4.987, "beta": 98.92}, "sites": [["Li", "4e", 0.0971, 0.1744, 0.0623], ["H", "4e", 0.3439, 0.7207, 0.2603], ["H", "4e", 0.3963, 0.1339, 0.4149], ["B", "4e", 0.2004, 0.5332, 0.0287], ["O", "4e", 0.0528, 0.6235, 0.8231], ["O", "4e", 0.1046, -0.0006, 0.7719], ["O", "4e", 0.2557, 0.127, 0.415], ["O", "4e", 0.3565, 0.6537, 0.0985]], "relaxed_in": "r²SCAN+rVV10", "starting_structure": "a measured one from the Crystallography Open Database"}, "ground_state": {"method": "r²SCAN+rVV10", "program": "dft", "energy_above_hull_meV_per_atom": 97, "magnetic_order": "none"}, "notes_on_the_results": {"notes": ["Without the coupling, the valence edge at Γ has three levels within 110 meV. With it, the second pair of levels there lies 70 meV lower than the first, and the third 112 meV lower. The closest fit to one threefold level has a split-off energy of 8.9 meV. That doesn't count as a value, since unrelated levels can fit so small an energy by chance.", "Without the coupling, the conduction edge isn't a threefold level that lies clear of the other bands, so it gets no split-off energy."]}, "run_times": {"this_property": ["r²SCAN single point, 2 runs (32 atoms): 8 s (45 k-points) and 12 s (144 k-points) on 4 vCPUs.", "r²SCAN single point with band energies, 2 runs (32 atoms, 45 k-points): 7 s (bands at 10 k-points) and 14 s (bands at 67 k-points) on 4 vCPUs (AMD EPYC).", "r²SCAN+SOC single point with band energies (32 atoms, 45 k-points, with a search for the band edges over many further k-points): 12 s on 16 vCPUs (AMD EPYC).", "Together these used 5.9 vCPU-minutes."]}}